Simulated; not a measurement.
{"material": "amorphous Sb₁₇Ge₅Se₄₆Te₃₂", "nominal_atomic_percent": {"Ge": 5.0, "Sb": 17.0, "Se": 46.0, "Te": 32.0}, "how_its_cells_were_made": "A learned potential (a NEP) cooled 6 melts of about 100 atoms (starting temperature 1200 K) at 0.7 K/ps, under 0.3 GPa, and another, PET-MAD, annealed them. VASP, in r²SCAN+rVV10 without spin, then relaxed each glass's atoms and volume at 0 K. The melts were cooled under a load, which was chosen to bring six trial glasses near their measured densities. So fast a quench leaves more disorder than a real glass has, and the composition may really crystallise or unmix.", "cell": "Number 6 of 6. One cell's values scatter about the glass's.", "atoms_in_the_cell": {"Ge": 5, "Sb": 18, "Se": 47, "Te": 33}, "structure": {"method": "A learned potential's quench, last relaxed in r²SCAN+rVV10 by our DFT code.", "cubic_cell_side_angstrom": 15.011, "positions_angstrom": {"Ge": [[13.44, 2.81, 9.77], [9.69, 8.76, 12.36], [8.78, 2.06, 4.75], [13.7, 13.91, 0.89], [12.32, 14.09, 8.93]], "Sb": [[1.27, 11.93, 10.49], [13.66, 11.13, 3.33], [13.67, 2.55, 2.46], [7.25, 5.07, 6.18], [10.19, 11.06, 7.39], [7.17, 10.19, 5.35], [14.79, 7.66, 6.68], [11.52, 7.68, 0.81], [13.02, 9.82, 10.49], [1.88, 14.5, 13.76], [3.91, 6.99, 5.58], [11.1, 14.3, 5.16], [1.67, 3.23, 8.94], [5.44, 13.49, 10.41], [5.1, 13.06, 1.44], [11.59, 8.58, 4.73], [1.6, 7.36, 10.56], [11.31, 5.91, 7.62]], "Se": [[3.25, 10.46, 11.38], [8.15, 1.62, 14.37], [10.4, 11.74, 4.9], [4.72, 12.35, 13.95], [13.19, 9.72, 6.55], [7.66, 12.81, 1.5], [14.42, 11.69, 0.91], [10.65, 8.68, 10.22], [4.08, 1.17, 7.99], [11.45, 1.78, 1.2], [7.78, 3.14, 2.9], [5.13, 11.72, 4.63], [14.55, 0.04, 2.86], [11.09, 2.75, 5.0], [2.07, 5.78, 8.54], [10.29, 6.88, 13.66], [4.75, 4.84, 6.79], [2.1, 14.3, 11.23], [0.33, 3.36, 11.15], [11.03, 3.26, 7.3], [9.02, 0.5, 10.62], [2.4, 12.53, 8.19], [10.02, 10.12, 1.01], [2.36, 12.05, 14.47], [9.61, 8.62, 6.53], [7.53, 2.54, 6.69], [14.28, 8.67, 2.97], [14.27, 14.68, 13.76], [13.03, 0.63, 10.59], [1.35, 5.55, 4.48], [12.13, 4.88, 0.9], [13.69, 6.25, 8.58], [7.59, 11.66, 7.5], [0.47, 3.05, 0.6], [2.98, 0.37, 4.38], [10.32, 14.47, 7.68], [6.04, 8.25, 6.72], [8.62, 14.73, 4.52], [14.44, 2.8, 7.61], [7.38, 8.24, 11.93], [12.56, 6.22, 5.23], [14.05, 7.0, 11.35], [1.13, 9.1, 8.7], [13.34, 10.18, 13.04], [3.49, 4.66, 12.76], [1.07, 14.43, 7.77], [0.79, 12.22, 4.47]], "Te": [[6.95, 8.34, 14.77], [13.93, 13.29, 7.03], [14.34, 7.77, 13.81], [5.6, 1.77, 3.47], [11.2, 14.23, 1.44], [11.53, 4.57, 10.55], [7.48, 8.27, 2.68], [5.2, 2.73, 9.73], [2.26, 0.52, 1.95], [8.84, 3.85, 10.28], [7.51, 4.11, 14.45], [4.4, 9.5, 9.22], [6.07, 4.78, 12.23], [7.05, 10.02, 9.9], [3.11, 4.17, 3.12], [11.9, 12.47, 10.94], [4.85, 10.23, 2.56], [4.22, 8.43, 14.51], [1.78, 2.78, 5.08], [5.32, 6.14, 3.25], [9.68, 6.47, 2.71], [13.99, 4.59, 14.17], [5.35, 0.92, 11.81], [8.28, 13.03, 10.78], [7.89, 5.97, 8.84], [10.11, 1.25, 12.77], [4.94, 1.12, 0.84], [1.93, 10.13, 5.33], [10.26, 11.12, 13.74], [7.92, 12.87, 13.9], [3.45, 5.82, 0.0], [5.94, 14.46, 7.78], [2.09, 9.06, 2.84]]}}, "density": {"method": "The volume that VASP's r²SCAN+rVV10 gave after the learned potential's quench.", "known_error": "It was about 4% under the measured density in 32 chalcogenide glasses and films.", "g_per_cm3": 5.14}, "thermal_conductivity": {"method": "Calculated by the harmonic theory of Allen and Feldman, in r²SCAN+rVV10 without spin, by our plane-wave PAW DFT code. That relaxed the cell's atoms again at its volume, to 0.003 eV/Å, and found its force constants by perturbation theory, at 300 eV and Γ. They were interpolated to 4×4×4 wavevectors. The long-ranged forces of the Born charges are left out in this cell, and the levels there are smeared by 0.05 eV. A mode's diffusivity sums its couplings to the others by the heat flux, and we gave that sum's delta function a Gaussian's standard deviation of 0.29 meV, which is four spacings of the lower half of the modes. The modes have Bose–Einstein statistics, and the structure is frozen at every temperature. Anharmonicity, the long free paths of sound waves, any electrons' heat and a film's interfaces are left out.", "known_error": "It usually reads low, and it failed its check on changes. For about 35 chalcogenide glasses and films at room temperature, it gave a median of about 0.75 of the measured value, and 0.6 to 1.15 for eight in ten. Most bulk selenides read about 0.7, as did Ge₂Sb₂Te₅, the best-measured film, while one laboratory's films and two Te-rich glasses mostly read high. It followed the changes among bulk Ge–Ga–Se glasses, but among like tellurides it did worse than assuming none. Other temperatures are unchecked, and many such glasses soften or crystallise below 600 K.", "cautions": ["Some of these results are doubtful; see the notes after them."], "at_300_k_w_per_m_k": 0.146, "along_x_y_and_z_at_300_k_w_per_m_k": [0.167, 0.153, 0.12], "by_temperature_w_per_m_k": {"100 K": 0.137, "150 K": 0.143, "200 K": 0.145, "250 K": 0.146, "300 K": 0.146, "400 K": 0.147, "500 K": 0.147, "600 K": 0.147}, "notes_on_the_results": {"cautions": ["In this cell, some interpolated modes away from Γ are imaginary, and are left out.", "In this cell, halving or doubling the Gaussian changes the value at 300 K by 11%.", "In this cell, halving or doubling the Gaussian changes the value at 100 K by 12%.", "Its response to a field was very uneven, or off by over 10% by the program's estimate, so it was run again without the field."]}}, "run_times": ["r²SCAN+rVV10 relaxation, perturbation theory with a field and Allen–Feldman sums in our DFT code (103 atoms): 3,728 s on 16 vCPUs (AMD EPYC).", "r²SCAN+rVV10 relaxation, perturbation theory and Allen–Feldman sums in our DFT code (103 atoms): 3,119 s on 16 vCPUs (AMD EPYC)."]}